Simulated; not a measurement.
{"formula": "Ca2V2O7", "space_group": "C2/m", "property": "point defect", "of": {"defect": "N on O's site", "site": ["O", "2c", 0, 0, 0.5]}, "method": {"name": "HSE06 supercell at one k-point, with the atoms held where r²SCAN left them after a search in PBEsol, and corrected for its size", "program": "VASP 6.6.1, with our DFT code for the band gap and the permittivities, and pydefect 0.10.1 for the correction"}, "notes": ["VASP then ran HSE06 on six of the defect's structures and on the perfect cell, with the atoms held. Those are the states that were stable in r²SCAN or might become so, and the hybrid hasn't tested any other charge. The valence-band top is the perfect cell's highest level, moved by r²SCAN's step from its k-point to the true top, and the gap of 4.8 eV is HSE06's by our DFT code.", "Only the nearest neighbours are listed, so longer bonds may be left out.", "The remaining notes are on the crystal's structure and ground state.", "In our tests on thirteen oxides of pentavalent V, the gap in r²SCAN was from 13% narrower than the measured one to 30% wider, and more often wider."], "caution": "Some of these results are doubtful; see the notes after them.", "structure": {"cell": {"a": 7.221, "b": 9.262, "c": 4.951, "beta": 102.31}, "sites": [["Ca", "4g", 0, 0.3054, 0], ["V", "4i", 0.225, 0, 0.4105], ["O", "2c", 0, 0, 0.5], ["O", "4i", 0.3864, 0, 0.7123], ["O", "8j", 0.2408, 0.1503, 0.2227]], "relaxed_in": "r²SCAN", "starting_structure": "a calculated one from the Alexandria database"}, "values": {"host_band_gap_eV": 4.78, "stable_charges": null, "transition_levels": [{"charges": "+3/+2", "above_valence_band_eV": 0.96, "below_conduction_band_eV": 3.82}, {"charges": "+2/-1", "above_valence_band_eV": null, "below_conduction_band_eV": null}]}, "ground_state": {"method": "r²SCAN", "program": "our DFT code", "energy_above_hull_meV_per_atom": 0, "magnetic_order": "none"}, "notes_on_the_results": {"notes": ["Charges from +3 to −1 were calculated, in a supercell of 66 atoms whose images lie 9.9 Å apart. There, at one mean-value k-point, away from Γ, VASP relaxed 20 defect structures with PBEsol, and then, with r²SCAN, the best at each charge that the defect held. A relaxation stops, often at its first step in the second functional, once it is predicted to gain under 4 meV more in the first or 8 meV in the second, and that gain is counted. One that runs out of steps may have up to 50 meV left. The size correction (after Kumagai and Oba) uses a static permittivity of 8.1 to 10.2 by axis. Of three sites it is on the one that is lowest at a charge of −1, by 0.75 and 0.79 eV in PBEsol. Its other charges were started only there, and on another site its levels may differ.", "The study in r²SCAN has these doubts. The closed shell at a charge of +1 came out unstable beside a stable open one, from whose structure it wasn't started. So a lower form or spin of it may have been missed, and its energy and levels aren't settled. That charge may be the lowest in mid-gap, so the energy there isn't settled. The hybrid ran only on its structures, so a level beside a charge of +1 isn't settled here either.", "As the Fermi level rises through the gap, the defect's charge seems to go from +3 to +2, then −1. (+3/+2) lies 0.96 eV above the valence-band top and 3.82 eV below the conduction-band bottom. (+2/−1) isn't settled, and came out 2.42 eV above the valence-band top and 2.36 eV below the conduction-band bottom. It takes more than one electron at once (negative U), and there the charge +1 lies 0.44 eV higher and 0 lies 0.24 eV higher.", "Counting from the valence-band top, the study from r²SCAN's energies, in the same gap, has (+3/+2) at 0.83 eV; (+2/−1) at 2.24 eV. Not all of that study's levels are settled.", "At a charge of −1, it has 2 V at 1.76 Å, where O had 2 V at 1.77 Å. At a charge of +2, with one unpaired electron and 61% of the atoms' spin on one N, it has 1 O at 1.34 Å and 1 V at 1.90 Å, where O had 2 V at 1.77 Å (of which 1 V is now 3.66 Å away), and lies 1.3 Å off the site, and one V atom has moved 0.9 Å away from the defect's site. At a charge of +3, it has 1 O at 1.23 Å and 1 V at 1.96 Å, where O had 2 V at 1.77 Å (of which 1 V is now 3.61 Å away), and lies 1.2 Å off the site, and 2 V atoms have moved 0.7 to 0.8 Å away from the defect's site.", "At a charge of +3, HSE06 leaves a force of 1.0 eV/Å, net of any in the perfect cell, on an atom, so that state might gain up to some tenths of an eV by relaxing.", "In the study in r²SCAN, the last hole at a charge of +3 is bound hardly more deeply, if at all, than one that traps itself in the perfect crystal, which gains 0.69 eV with its self-interaction avoided. So it may belong or pass to the host, and that charge may not be stable. In such a compound of V, HSE06's gap may be too wide as well as too narrow, and the levels' depths err with it."], "on_the_method": {"known_error": "Only two deep acceptors' levels were checked, which were 0.06 and 0.13 eV deeper than measured."}}, "run_times": {"this_property": ["Our DFT code, r²SCAN single point (11 atoms, 60 k-points): 8 s on 4 vCPUs (AMD EPYC).", "Our DFT code, HSE06 single point with band energies (11 atoms, 36 k-points, bands at 4 k-points): 43 s on 16 vCPUs (AMD EPYC).", "Our DFT code, r²SCAN single point with band energies (11 atoms, 135 k-points, bands at 4 k-points): 10 s on 4 vCPUs (AMD EPYC).", "Our DFT code, r²SCAN DFPT Γ-point phonons, permittivity and Born charges with their ground state (11 atoms, 60 k-points, further k-points of its own for the field's response): 19 s on 16 vCPUs (AMD EPYC).", "pydefect, finite-size charge corrections, 32 runs: 2 to 4 s each on 4 vCPUs, summing to 80 s.", "Its runs, timed or not, include those on the perfect crystal, and the semilocal search for the defect's structures."]}}